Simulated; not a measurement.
{"formula": "Li2Ca", "space_group": "Fd-3m", "property": "surface energy and work function", "of": {"face": "(1 1 0)", "terminations": ["Li, with LiCa at 1.56 Å beneath it as cut", "LiCa, with Li at 1.56 Å beneath it as cut"]}, "method": {"name": "r²SCAN on a slab", "program": "dft", "known_error": "In our r²SCAN tests, work functions were 0.2 eV too low on average and up to 0.7 (37 faces of 16 crystals), and five elements' mean surface energies within 21% of measurement; compounds' are untested."}, "notes": ["The surface stress is rough: in our test on one face of a metal, it went from 0.8 to 1.9 N/m with the mesh and the thickness.", "The cut breaks 25.5 Li–Ca (3.65 Å), 10.9 Li–Li (3.11 Å) and 3.6 Ca–Ca (3.81 Å) bonds per nm², for the two new faces together.", "The slab's two sides differ, so its energy and stress are their means, and any pair of numbers is in the order of the terminations.", "The slab is bare and stoichiometric. A learned potential (PET-OMat) chose its cut and starting positions, from which r²SCAN relaxed it, with its middle held. A reconstruction may have been missed, and no other thickness was tried."], "values": {"mean_surface_energy_J_per_m2": 0.54, "work_function_eV": [2.91, 2.93], "mean_tensile_surface_stress_averaged_over_directions_N_per_m": 0.2, "outer_atoms_move_out_from_slab_middle_A": [{"Li": 0.01}, {"Li": -0.15, "Ca": -0.12}]}, "structure": {"origin_choice": 2, "cell": {"a": 8.808}, "sites": [["Li", "16c", 0, 0, 0], ["Ca", "8b", 0.375, 0.375, 0.375]], "relaxed_in": "r²SCAN", "starting_structure": "a measured one from the Crystallography Open Database", "slab": {"atoms": 30, "thickness_A": 15.6, "surface_cell": {"a": 6.23, "b": 8.81, "gamma": 90.0}}}, "ground_state": {"method": "r²SCAN", "program": "dft", "energy_above_hull_meV_per_atom": 0, "magnetic_order": "none"}, "notes_on_the_results": {"notes": ["Another cut of this face gives 0.54 J/m²."]}, "run_times": {"this_property": ["The learned potential PET-OMat, first guess at the structure, which DFT may not use (6 atoms): 7 s on 4 vCPUs (AMD EPYC).", "The learned potential PET-OMat, screening and relaxations of candidate slabs, 4 runs (at most 112 atoms): from 37 s (1 face) to 86 s (7 faces) on 16 vCPUs, summing to 3.5 min.", "r²SCAN relaxation in a fixed cell, 7 runs (cell with vacuum): from 14 s (18 atoms, 36 k-points, 3 steps) to 53 s (36 atoms, 24 k-points, 4 steps) on 16 vCPUs (AMD EPYC), summing to 4.3 min.", "r²SCAN single point, 9 runs: from 11 s (18 atoms, 81 k-points, cell with vacuum) to 59 s (36 atoms, 54 k-points, cell with vacuum) on 16 vCPUs, summing to 5.0 min.", "r²SCAN single point, 3 runs (6 atoms): from 24 s (1,053 k-points) to 27 s (1,323 k-points) on 4 vCPUs (AMD EPYC), summing to 76 s.", "Together these used 3.5 vCPU-hours.", "These runs were for 7 cuts of its faces together."]}}